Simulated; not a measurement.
{"formula": "(AsCl3)3(Cl2)", "space_group": "Cm", "property": "refractive index and optical absorption", "method": {"name": "r²SCAN+rVV10 by independent particles, moved to HSE06's gap, without excitons, local fields, phonons or spin–orbit coupling", "program": "dft", "known_error": "In our tests on three crystals of molecules or rare-gas atoms the refractive index was 6 to 9% too high, partly because their relaxed cells are denser than the measured ones."}, "notes": ["Local fields, which are strong in a molecule or a molecular ion, would lower the index most along its bonds, and can halve the birefringence.", "The onsets rest on HSE06's gap, which is too narrow in such crystals, and leave out excitons, which lower a real edge and so take back much of that error, or reverse it. In our two tests, that gap lay 0.3 and 0.4 eV above the measured edge of absorption.", "Coordinates of k are in the reciprocal axes of the conventional cell.", "The remaining notes are on the crystal's structure and ground state.", "In a crystal of molecules, the gap in r²SCAN+rVV10 was typically 35 to 45% narrower than by G₀W₀ in our tests."], "caution": "The crystal's structure or ground state is in some doubt; see the notes after the results.", "values": {"refractive_index_at_long_wavelengths": 1.77, "electronic_permittivity": 3.12, "refractive_index_at_589_nm": 1.8, "refractive_index_at_589_nm_by_polarisation": {"at 16° from c": 1.69, "at 35° from a": 1.84, "along b": 1.88}, "birefringence_at_long_wavelengths": 0.167, "birefringence_at_589_nm": 0.184, "abbe_number": 28, "onset_of_direct_absorption_at_1_per_μm_eV": 3.87, "onset_above_band_gap_eV": 0.03, "onset_of_direct_absorption_at_10_per_μm_eV": 5.47, "direct_absorption_at_589_nm_per_μm": 0, "efficiency_of_an_ideal_solar_cell_0.5_μm_thick_by_direct_absorption_percent": 0.1}, "structure": {"cell": {"a": 13.854, "b": 10.42, "c": 6.446, "beta": 108.19}, "sites": [["As", "2a", 0, 0, 0], ["As", "2a", 0.2738, 0, 0.8451], ["As", "2a", 0.5531, 0, 0.2873], ["Cl", "2a", 0.1761, 0, 0.5021], ["Cl", "2a", 0.4044, 0, 0.3456], ["Cl", "2a", 0.8967, 0, 0.6688], ["Cl", "4b", 0.0967, 0.1619, 0.9685], ["Cl", "4b", 0.1215, 0.341, 0.5018], ["Cl", "4b", 0.2771, 0.4042, 0.1074], ["Cl", "4b", 0.3731, 0.1606, 0.8231]], "relaxed_in": "r²SCAN+rVV10", "starting_structure": "a calculated one from the Open Quantum Materials Database"}, "ground_state": {"method": "r²SCAN+rVV10", "program": "dft", "energy_above_hull_meV_per_atom": 46, "magnetic_order": "none"}, "notes_on_the_results": {"notes": ["Every transition is moved up by 1.04 eV, which makes the least direct gap 3.86 eV, as in HSE06. The band gap in HSE06 is 3.84 eV, and without phonons nothing is absorbed between the two.", "The transition across r²SCAN+rVV10's least direct gap, at a point near k = (1.01, 0.02, −0.28), is weak: its Kane energy 2|p|²/m is 0.05 eV, as a mean over polarisations. The first transition at that point whose mean Kane energy is 1 eV or more lies 2.15 eV higher.", "Some polarisation reaches 1 per μm at 3.86 eV, and at 4.61 eV all of them do, a spread of 0.74 eV. The first polarisation lies along b and the last along c, 90° apart. In between, the strongest absorption falls back to 0.85 per μm, at 4.10 eV.", "Up to 11 eV, the mean ε₂, smoothed by 0.1 eV, has peaks of 4.4 at 6.4 eV, 5.9 at 9.3 eV and 4.4 at 9.8 eV.", "The remaining notes are on the crystal's structure and ground state.", "The crystal's relaxation moved far from the starting structure.", "Started from a learned potential's guess instead, DFT relaxes the crystal into another form, with space group Cm and 30.24 Å³ per atom, which is 7 meV per atom lower.", "Another structure of this formula, one from OQMD in space group Cm too but with its atoms arranged differently, lies 7 meV per atom below the crystal."]}, "run_times": {"this_property": ["HSE06 single point with band energies (14 atoms, 30 k-points, bands at 6 k-points): 39 s on 16 vCPUs (Intel Xeon).", "r²SCAN+rVV10 single point with independent-particle optics (14 atoms, 36 k-points, 138 bands, k·p interpolation between the k-points): 2.0 min on 4 vCPUs (Intel Xeon).", "r²SCAN+rVV10 single point with independent-particle optics (14 atoms, 36 k-points, 1 k-point for the optics, 32 empty bands): 85 s on 4 vCPUs (Intel Xeon).", "Together these used 24 vCPU-minutes."]}}